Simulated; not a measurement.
{"formula": "BaHg2TcF8", "space_group": "P-1", "property": "effective masses", "method": {"name": "r²SCAN without spin–orbit coupling or phonons, as the bare bands' conductivity masses, averaged over each edge's carriers at 300 K", "program": "The DFT code and BoltzTraP2 26.3.1"}, "notes": ["A carrier's mass is the harmonic mean over directions.", "The distance to the next band is the least at one k-point, among the states within 0.1 eV of the edge.", "Spin–orbit coupling on its heavy atoms can change the masses markedly.", "The moments are held in their order, which a real crystal may have lost at 300 K. Another order, even of nearly the same energy, can halve or double a heavy mass.", "Values are capped at 50 mₑ. A heavier mass is only rough, and the interpolation's noise can make it far too light.", "The remaining notes are on the crystal's structure and ground state.", "r²SCAN can choose the wrong magnetic order, or give one to a crystal that really has none."], "caution": "Some of these results are doubtful; see the notes after them.", "structure": {"cell": {"a": 4.567, "b": 7.383, "c": 7.4, "alpha": 76.93, "beta": 72.41, "gamma": 80.44}, "sites": [["Ba", "1a", 0, 0, 0], ["Hg", "2i", 0.4922, 0.3939, 0.66], ["Tc", "1b", 0, 0, 0.5], ["F", "2i", 0.045, 0.1956, 0.6291], ["F", "2i", 0.1074, 0.8109, 0.7054], ["F", "2i", 0.4154, -0.0099, 0.3322], ["F", "2i", 0.543, 0.77, 0.0643]], "relaxed_in": "r²SCAN", "starting_structure": "a calculated one from the Alexandria database"}, "values": {"electron_mass_mₑ": 32, "electron_masses_by_direction_mₑ": {"at 4° from [1−10]": 17, "at 20° from c": 48, "at 23° from [11−1]": "over 50"}, "electron_density_of_states_mass_mₑ": 20, "effective_density_of_conduction_states_at_300_K_per_cm3": 2.3e+21, "distance_to_the_next_conduction_band_of_its_spin_eV": 0.0, "hole_mass_mₑ": "over 50", "hole_masses_by_direction_mₑ": {"at 7° from [1−10]": 28, "at 15° from the normal to the ab plane": "over 50", "at 26° from [111]": "over 50"}, "hole_density_of_states_mass_mₑ": 17, "effective_density_of_valence_states_at_300_K_per_cm3": 1.8e+21, "distance_to_the_next_valence_band_of_its_spin_eV": 0.17}, "ground_state": {"method": "r²SCAN", "program": "dft", "energy_above_hull_meV_per_atom": 87, "magnetic_order": "antiferromagnetic"}, "notes_on_the_results": {"notes": ["Electrons: 17.4 mₑ at 4° from [1−10], 47.9 at 20° from c and 69 at 23° from [11−1], with a harmonic mean of 32.2. Their density-of-states mass, with all bands and valleys, is 20.3 mₑ. At the edge's own wavevector, the next band of its spin lies 0.03 eV higher. Among the states within 0.1 eV of the edge, that vertical distance falls to zero.", "Holes: 27.9 mₑ at 7° from [1−10], 160 at 15° from the normal to the ab plane and 2600 at 26° from [111], with a harmonic mean of 70. Their density-of-states mass, with all bands and valleys, is 17.2 mₑ. At the edge's own wavevector, the next band of its spin lies 0.22 eV lower. Among the states within 0.1 eV of the edge, that vertical distance falls to about 0.17 eV.", "The magnetic cell is twice as large as the crystal's primitive cell. That folds the bands, so the next band can be the same one, brought from another wavevector.", "The remaining notes are on the crystal's structure and ground state.", "The crystal's relaxation moved far from the starting structure.", "Without a U, the gap in r²SCAN of a compound with moments on an open d shell can be several times too narrow."], "on_the_method": {"known_error": "We have no test on magnets or on bands as narrow as its electrons' and holes', whose masses depend strongly on the functional, and whose real carriers often hop as small polarons."}}, "run_times": {"this_property": ["r²SCAN single point with band energies, 6 runs (24 atoms, 96 k-points, spin-polarised): from 16 s (bands at 2 k-points) to 4.6 min (bands at 320 k-points) on 16 vCPUs, summing to 14 min.", "BoltzTraP2, band interpolation and Boltzmann transport (24 atoms, 16 bands, 367 irreducible k-points): 13 s on 4 vCPUs (AMD EPYC).", "Together these used 3.8 vCPU-hours."]}}